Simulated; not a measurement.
{"formula": "Tl4Ce3PuSe8", "space_group": "R-3m", "property": "a calculation that gave no result", "of": {"calculation": "an absorption spectrum", "settings": {"gap": "HSE06", "wavelength": 589, "thickness": 500}}, "method": {"name": "an absorption spectrum, for the crystal as relaxed in r²SCAN+rVV10", "program": "dft"}, "notes": ["The remaining notes are on the crystal's structure and ground state.", "r²SCAN leaves the 4f electron of trivalent Ce at the Fermi level, which can make an insulator a metal. A partly filled 4f shell has several states in r²SCAN, and a calculation can end in one that is up to 0.1 eV per atom above the lowest.", "A partly filled 5f shell has several states in r²SCAN, and a calculation can end in one that is up to 0.1 eV per atom above the lowest, with another gap and another ranking of the magnetic orders.", "The ground state leaves out spin–orbit coupling, which may narrow its gap.", "The ground state's two gaps alone don't show whether spin–orbit coupling has inverted the bands.", "Beside the open 4f shell of trivalent Ce, Eu or Yb, the gap in r²SCAN+rVV10 usually opens at the 4f levels, and was 4 to 8 times too narrow in our tests on five oxides.", "r²SCAN+rVV10 can choose the wrong magnetic order, or give one to a crystal that really has none."], "caution": "The crystal's structure or ground state is in some doubt; see the notes after the results.", "structure": {"cell": {"a": 8.64, "c": 22.804}, "sites": [["Tl", "3a", 0, 0, 0], ["Tl", "9e", 0.5, 0, 0], ["Ce", "9d", 0.5, 0, 0.5], ["Pu", "3b", 0, 0, 0.5], ["Se", "6c", 0, 0, 0.2379], ["Se", "18h", 0.1649, 0.8351, 0.5703]], "relaxed_in": "r²SCAN+rVV10", "starting_structure": "a calculated one from the Alexandria database"}, "ground_state": {"method": "r²SCAN+rVV10", "program": "dft", "energy_above_hull_meV_per_atom": 7, "magnetic_order": "ferromagnetic", "kind_of_order_is_decided_in_this_method": false}, "notes_on_the_results": {"notes": ["The electrons settled in another state when the spectrum was calculated.", "The remaining notes are on the crystal's structure and ground state.", "The ground state's moments on plutonium are the spins alone, without the orbital moments that spin–orbit coupling brings. The real moments on plutonium, and their order, may be quite different, or they may vanish.", "The magnetic order is undecided, since the lowest states are too close to rank with confidence.", "The magnetic order is in doubt, since the runs that ranked the orders may have filled the orbitals differently."]}, "run_times": {"this_calculation": ["r²SCAN+rVV10 single point with independent-particle optics (16 atoms, 448 k-points, 134 empty bands, k·p interpolation between the k-points, spin-polarised): 60 min on 16 vCPUs (Intel Xeon)."]}}